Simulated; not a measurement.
{"fragment": "SiFI3", "formula": "SiFI3", "face": "NbSi₂(10-12)", "about": "Part of a network of reactions for the thermal atomic layer deposition of NbSi2 on itself. The slab was cut from the crystal at rev-vdW-DF2's lattice (a = 4.810, c = 6.607 Å), and is 7.6 Å thick, with its lowest 52% of atoms held and Si outermost. In rev-vdW-DF2 it had the lowest surface energy, by only 1 to 3%, of 24 endings of 6 low-index faces that aren't polar, each in its smallest cell, at chemical potentials midway between those of the film's equilibria with its two neighbouring solids. In rev-vdW-DF2's tests of this slab with Cl, CO and an adatom, a finer k-mesh than the energies' moved an energy of adsorption by up to 0.006 eV (0.5%), a wider cell (where the site was the same) by 0.01 eV (1.0%), and more held layers by 0.03 eV (2.5%), where the percentages are of those energies' mean size.", "method": "Plane-wave PAW DFT. rev-vdW-DF2 made the structures and vibrations, from starts that learned potentials proposed, and r²SCAN+rVV10, optB88-vdW and RPBE are single points on those structures. optB88-vdW is close kin to rev-vdW-DF2, so their agreement shows little, and RPBE has no dispersion, so it binds large fragments too weakly. A star marks what is adsorbed. Each fragment is alone in its cell on a clean face, where a film that grows is crowded and rough. Energies are electronic, with no zero-point energy unless they say so. The slab is Nb27Si60, with its lowest 45 atoms held, in a cell of 1.53 nm² by 25 Å, with a dipole correction. Its k-mesh is 2×2 shifted for structures and 3×3 shifted for energies, which are extrapolated from a Gaussian smearing of 0.2 eV. Each energy had a search for lower electronic states. rev-vdW-DF2's also tested for a magnet, and the other methods have spin only where it found one. Free molecules and solids were relaxed in rev-vdW-DF2 too, in cells and meshes of their own, and each method has one cutoff for them and the slab. Atoms count as bonded within 1.22 times the sum of their covalent radii plus 0.1 Å, and hollows of different stacking aren't told apart. Wavenumbers are with the slab held still, so by the reduced mass the stretch of a bond to one of its atoms is too low, by up to about half where that atom is much the lighter.", "search": "The learned potential PET-MAD relaxed 112 starts, which were made by bringing the free molecule down onto the face, so a form that lies behind a barrier isn't among them. It then tried 96 changes to the lowest. Another learned potential relaxed 144 more starts. DFT relaxed 5 of the proposed structures.", "known_errors": ["Against 9 binding energies of H, O and small molecules on Ru, Rh and Ir, derived from measurements, the mean absolute error was 0.33 eV (29% of the mean size) in rev-vdW-DF2, 0.49 (43%) in r²SCAN+rVV10, 0.33 (29%) in optB88-vdW and 0.29 (25%) in RPBE. In rev-vdW-DF2, all of them were too strong. RPBE's error is mostly that of NH₃ and two alkanes, which it binds too weakly or not at all. In rev-vdW-DF2, 7 differences between them of over 0.2 eV (0.61 on average) were 25% off, and 100% had the right sign. So rev-vdW-DF2 missed our pass mark (0.2 eV and 25%, with differences under 50% off and 85% right in sign). Trends between faces are barely tested. No measured case had a halogen, a precursor or a large ligand, or was on Mo or a compound.", "A random 75 early fragments were searched again, about three times as hard and from another seed. In rev-vdW-DF2 that found a state over 0.1 eV lower (3% of a mean formation energy) in 6 of them, by at most 0.8 eV. The larger ones among them had had about 50 to 65 starts on PET-MAD, where later ones have 112."], "first_starts_that_became_something_else_on_PET-MAD": {"SiFI* + 2 I*": 3, "SiFI2* + I*": 2}, "adsorption_energy_eV": {"reaction": "SiFI3(g) → SiFI3*", "rev-vdW-DF2": -0.76, "r²SCAN+rVV10": -0.73, "optB88-vdW": -0.82, "RPBE": 0.37, "range": "1.19 eV, 178% of their mean size (0.09 eV without RPBE)", "signs": "differ, but only by RPBE's"}, "formation_energy_eV": {"reaction": "HF(g) + SiH4(g) + 3 HI(g) → SiFI3* + 4 H2(g)", "rev-vdW-DF2": -3.93, "r²SCAN+rVV10": -4.06, "optB88-vdW": -4.09, "RPBE": -2.44, "range": "1.65 eV, 45% of their mean size (0.16 eV without RPBE)", "signs": "agree"}, "desorption": {"about": "Whole, by detailed balance with an ideal gas, assuming that every collision sticks with no barrier, on 15 sites a nm². It may react sooner. The adsorbate's atoms vibrate harmonically on a rigid slab, with imaginary modes and those under 50 cm⁻¹ raised to that, which understates the entropy of what is loosely bound.", "°C": [200, 300, 400], "rev-vdW-DF2_zero_point_change_on_adsorbing_eV": 0.01, "free_energy_of_adsorption_at_10_Pa_eV": {"rev-vdW-DF2": [0.59, 0.85, 1.12], "r²SCAN+rVV10": [0.62, 0.88, 1.15], "optB88-vdW": [0.53, 0.79, 1.06]}, "log10_rate_constant_per_s": {"rev-vdW-DF2": [9.8, 11.0, 11.9], "r²SCAN+rVV10": [10.1, 11.3, 12.1], "optB88-vdW": [9.2, 10.5, 11.4], "range": [0.9, 0.8, 0.7]}, "unbound_at_this_structure_or_too_weakly_bound_for_a_rate_in": ["RPBE"]}, "in_rev-vdW-DF2": {"bonded": "I to 1 Nb", "bonds_to_the_slab_Å": {"I5–Nb(s)": [3.06]}, "own_bonds_Å": {"F1–Si2": 1.6, "Si2–I3": 2.45, "Si2–I4": 2.46, "Si2–I5": 2.53}, "bader_charge_e": -0.02, "bader_charges_e": {"F1": -0.85, "Si2": 1.93, "I3": -0.38, "I4": -0.4, "I5": -0.33}, "work_function_eV": {"clean": 4.98, "with_it": 4.71}, "d_band_centre_of_the_bonded_atoms_when_clean_eV": 0.64, "largest_move_of_a_slab_atom_Å": 0.13, "wavenumbers_cm-1": "14 18 26 29 33 60 67 76 108 150 163 197 365 401 849", "poses_and_their_eV_above_it_on_the_structures_mesh": [["I to 1 Nb", 0.0], ["I to 1 Nb", 0.04], ["I to 1 Nb", 0.09], ["I to 1 Nb", 0.15]], "structure_Å": "F1 0.00 0.00 5.14; Si2 0.18 -0.34 3.59; I3 -1.38 -2.06 2.82; I4 2.51 -1.00 3.20; I5 -0.29 1.81 2.34; Nb(s) -0.38 1.18 -0.65"}, "run_times": ["a search for a fragment's poses with the learned potential PET-MAD (92 atoms): 660 s on 16 vCPUs (AMD EPYC).", "relaxations with a learned potential, and not DFT (92 atoms): 16 s on one shared H100.", "rev-vdW-DF2 relaxation of a slab, 6 runs (87 to 92 atoms): 33 to 243 s each on 16 vCPUs (AMD EPYC, Intel Xeon).", "rev-vdW-DF2 single point on a slab, with a search for lower electronic states, 3 runs (87 to 92 atoms): 16 to 470 s each on 16 vCPUs (AMD EPYC).", "r²SCAN+rVV10 single point on a slab, with a search for lower electronic states, 2 runs (87 to 92 atoms): 89 to 129 s each on 16 vCPUs (AMD EPYC).", "optB88-vdW single point on a slab, with a search for lower electronic states, 2 runs (87 to 92 atoms): 48 to 90 s each on 16 vCPUs (AMD EPYC, Intel Xeon).", "RPBE single point on a slab, with a search for lower electronic states, 2 runs (87 to 92 atoms): 24 to 87 s each on 16 vCPUs (AMD EPYC, Intel Xeon).", "rev-vdW-DF2 force constants of an adsorbate by finite differences in the DFT code (92 atoms): 518 s on 16 vCPUs (Intel Xeon)."]}